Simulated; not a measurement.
{"material": "amorphous SiO₂/largely crystalline HfO₂ with an oxide layer of 50% Lu and 50% Sc", "family": "dipole layers between amorphous silica and largely crystalline hafnia", "design": {"dopant": "Sc", "codopant": "Lu", "share": 50}, "added_cations_1e14_per_cm2": {"Lu": 3.63, "Sc": 3.63}, "method": "Learned potentials made this structure. NEP89 quenched the two films, and PET-MAD relaxed them, and then, with every mass set to 25 u, melted the middle of the stack at 5000 K, held it at 3200 K for 4.5 ps, cooled it to 1400 K in 9 ps and then to 100 K, and relaxed it. r²SCAN at 500 eV (PAW, Γ point, dipole correction) then relaxed it for up to 12 steps, towards 0.12 eV/Å. Atoms tagged 0 stayed where the potentials put them, and those tagged 2 moved as one body. The undoped stacks' and crystalline oxides' values were calculated beforehand in the DFT code, with the same PAW files. A threshold shift is the vacuum step of a blank, which is the same stack with a layer of HfO₂, less this stack's.", "check_against_measurements": "This method missed its check: for six elements, differences between mean shifts were 0.32 V off, where 0.25 was allowed and predicting no change gives 0.44. That supports a large change's direction, and not its size. The other quantities are unchecked. No measured shift was compared for Lu. Measured with Sc alone, in other stacks: −0.05 V for a whole film of its oxide, with fixed charge taken out (Adachi et al., ECS Transactions 11(4), 157, 2007).", "limits": "There is no silicon channel, gate metal or fixed charge, and the layer was put at the interface by hand. The potentials have no explicit long-range electrostatics. PET-MAD's energies favour large dipoles more than r²SCAN's do, so it probably exaggerates differences between layers. The slab's free faces can set its gap. The melt's height is fixed by an assumed volume for each oxide, which the added thickness mostly repeats.", "note": "This is one small glass. Its step scatters from glass to glass by 0.6 to 1.2 V, depending on the layer, so only the mean of many is a prediction. A state's shares are as the DFT code divides it among the atoms, and another division would give other shares.", "zero_of_the_shifts": "The blank only adds HfO₂ to HfO₂, which should shift nothing, yet its vacuum step lies 0.26 ± 0.05 V from that of the stack with no layer, for an unknown cause. So the zero of these shifts is unsure by about that much, and those from the blank were mostly more negative than the measured ones. This layer's mean shift is negative from the blank and positive from the stack with no layer, so the calculation doesn't show which way it moves a threshold.", "threshold_shift_of_all_cells_V": {"mean": -0.151, "standard_error": 0.079, "cells": 128, "mean_from_the_stack_with_no_layer": 0.113}, "r2SCAN": {"vacuum_step_hafnia_less_silica_eV": -0.987, "slab_gap_eV": 4.247, "highest_filled_state_shares": {"O": 0.96, "Si": 0.0, "Hf": 0.04, "Sc": 0.0, "Lu": 0.0}, "lowest_empty_state_shares": {"O": 0.53, "Si": 0.0, "Hf": 0.36, "Sc": 0.04, "Lu": 0.07}, "threshold_shift_V": -0.395, "largest_force_left_eV_per_angstrom": 0.109, "dopants": {"Lu": {"effective_coordination_number": 5.14, "oxygen_bond_angstrom": 2.229, "share_of_its_oxygens_on_Si": 0.33, "share_of_its_oxygens_on_Hf": 0.76}, "Sc": {"effective_coordination_number": 4.71, "oxygen_bond_angstrom": 2.068, "share_of_its_oxygens_on_Si": 0.41, "share_of_its_oxygens_on_Hf": 0.65}}, "Si_O_Si_bridges": 42, "oxygens_on_one_Si": 12, "O_O_bonds": 0}, "structure_from_the_learned_potentials": {"cell_angstrom": [10.5, 10.5, 29.0], "elements": "O O O O O O O O Si O Si O O O Si O Si O O Si O Si O O Si Si Si O O O Si O O O Si O Si O O O Si O O O O O O O O Si Si Si Si O Si O O O O Si O O Si O Si O Si O O O Si Si Hf O O Hf Hf O O O O Hf O O O O O Hf O Hf O O O O Hf O O Hf O Hf O Hf O O O O O O Hf O O O O Hf Hf Hf O Hf O O Hf O O O Hf O Hf O O O Hf Hf O O Hf O Hf O O O Hf O Hf O Sc O Lu O Sc O O Lu O Sc O O O O Sc O Lu O Lu O", "tags": "00101010110110110010100000011110010101010110100010100010111100111010101121212222121221211112112121121212221122221211212211212212212211211112121111111111111111111111", "positions_angstrom": [[5.346, 7.885, 5.669], [6.791, 5.822, 6.07], [8.266, 1.551, 10.63], [0.037, 2.566, 6.885], [7.83, 7.321, 11.88], [3.437, 4.273, 8.304], [9.926, 3.366, 11.631], [1.665, 0.792, 5.916], [2.49, 8.288, 10.576], [5.635, 5.68, 11.962], [1.586, 2.216, 6.679], [7.393, 5.135, 10.174], [8.794, 1.891, 13.301], [2.336, 8.826, 7.415], [8.273, 0.313, 9.535], [1.606, 3.446, 9.976], [7.77, 0.373, 6.517], [4.191, 5.452, 6.045], [5.348, 4.662, 14.26], [1.474, 7.513, 7.892], [5.633, 2.832, 12.35], [8.383, 5.905, 6.339], [7.542, 0.557, 8.113], [5.347, 9.317, 7.865], [9.937, 8.491, 6.129], [5.214, 8.133, 8.98], [2.143, 9.734, 6.054], [1.159, 5.037, 12.044], [7.392, 9.892, 12.825], [3.953, 8.515, 9.929], [0.14, 10.082, 10.768], [5.153, 6.782, 8.064], [8.458, 3.424, 8.204], [3.09, 3.282, 12.556], [2.932, 2.97, 9.119], [3.976, 0.747, 12.306], [5.375, 6.476, 6.467], [7.595, 9.562, 10.286], [8.534, 5.994, 7.964], [2.504, 7.96, 12.184], [9.028, 3.075, 6.706], [7.287, 2.794, 15.386], [10.005, 5.02, 9.75], [8.937, 9.77, 6.218], [9.75, 9.002, 11.619], [9.098, 7.178, 5.592], [3.725, 9.862, 5.613], [1.899, 6.135, 7.112], [9.862, 10.449, 9.37], [8.52, 4.809, 9.074], [8.09, 8.935, 11.737], [2.922, 4.879, 6.873], [5.168, 9.394, 6.236], [10.449, 7.977, 7.583], [9.37, 1.881, 11.804], [0.84, 8.941, 5.35], [6.222, 7.54, 10.065], [1.648, 9.678, 10.463], [0.435, 8.756, 14.623], [1.973, 4.204, 13.261], [6.382, 10.398, 5.804], [2.355, 1.893, 8.065], [8.757, 6.714, 15.378], [4.004, 2.445, 10.208], [6.123, 4.348, 12.846], [8.192, 1.866, 6.009], [4.127, 2.252, 11.841], [2.261, 3.598, 6.081], [1.736, 7.279, 9.498], [8.988, 4.465, 5.854], [0.473, 4.25, 10.776], [6.798, 6.405, 11.024], [4.045, 2.396, 23.225], [7.805, 0.089, 15.336], [2.756, 4.15, 23.595], [7.842, 6.838, 18.323], [1.38, 4.148, 22.125], [0.258, 9.399, 21.829], [8.037, 5.892, 21.635], [8.032, 9.393, 21.634], [9.816, 2.892, 16.18], [4.042, 9.396, 23.226], [7.632, 7.667, 14.769], [5.511, 5.897, 21.827], [5.196, 7.646, 23.646], [2.683, 0.714, 15.312], [2.784, 9.397, 21.643], [2.551, 2.492, 19.401], [4.726, 6.271, 16.155], [1.046, 1.851, 15.914], [4.286, 3.464, 19.536], [8.002, 7.645, 23.587], [3.15, 5.964, 18.524], [1.275, 6.908, 17.182], [1.379, 7.649, 22.127], [6.413, 0.56, 20.007], [2.751, 0.647, 23.597], [2.514, 9.513, 19.466], [6.676, 7.612, 19.818], [4.048, 5.896, 23.223], [8.019, 2.52, 18.428], [6.631, 4.148, 22.12], [1.581, 0.752, 19.975], [10.442, 7.649, 23.65], [5.198, 4.147, 23.648], [2.754, 7.65, 23.598], [1.229, 4.049, 19.824], [5.139, 2.92, 17.062], [9.29, 9.396, 23.218], [2.788, 5.9, 21.642], [0.26, 2.399, 21.829], [5.506, 9.399, 21.83], [5.138, 8.402, 14.013], [9.292, 2.398, 23.219], [3.287, 7.534, 17.04], [4.297, 0.975, 16.613], [5.194, 0.648, 23.65], [8.347, 1.535, 16.636], [8.001, 0.649, 23.583], [10.441, 0.648, 23.647], [5.813, 9.495, 18.749], [2.545, 5.492, 14.036], [8.003, 4.15, 23.596], [4.011, 0.72, 18.756], [6.624, 0.648, 22.118], [8.034, 2.406, 21.635], [1.148, 6.072, 18.963], [0.263, 5.9, 21.834], [10.445, 4.146, 23.649], [4.151, 8.357, 19.088], [1.377, 0.648, 22.125], [9.292, 5.896, 23.221], [2.835, 7.844, 15.045], [10.259, 0.438, 16.642], [6.626, 7.648, 22.117], [6.42, 5.518, 17.974], [6.096, 4.493, 16.153], [9.241, 7.446, 16.788], [6.336, 0.732, 17.501], [2.786, 2.394, 21.643], [6.422, 9.111, 15.44], [5.508, 2.399, 21.83], [5.977, 2.275, 19.026], [6.739, 4.047, 20.043], [1.206, 7.212, 13.781], [2.042, 9.282, 17.578], [8.877, 3.787, 19.847], [5.278, 0.464, 14.845], [0.299, 8.872, 16.489], [1.383, 7.791, 19.946], [9.954, 6.117, 14.439], [4.926, 5.592, 19.595], [7.679, 4.428, 12.986], [6.97, 1.114, 13.753], [4.683, 9.336, 16.783], [0.166, 0.922, 11.676], [1.025, 3.272, 14.226], [9.471, 5.7, 18.981], [4.31, 6.575, 14.212], [2.233, 2.356, 17.4], [3.553, 9.82, 13.79], [7.992, 5.322, 15.873], [9.182, 3.927, 14.353], [7.03, 8.54, 17.445]]}, "structure_after_r2SCAN": {"cell_angstrom": [10.5, 10.5, 29.0], "elements": "O O O O O O O O Si O Si O O O Si O Si O O Si O Si O O Si Si Si O O O Si O O O Si O Si O O O Si O O O O O O O O Si Si Si Si O Si O O O O Si O O Si O Si O Si O O O Si Si Hf O O Hf Hf O O O O Hf O O O O O Hf O Hf O O O O Hf O O Hf O Hf O Hf O O O O O O Hf O O O O Hf Hf Hf O Hf O O Hf O O O Hf O Hf O O O Hf Hf O O Hf O Hf O O O Hf O Hf O Sc O Lu O Sc O O Lu O Sc O O O O Sc O Lu O Lu O", "tags": "00101010110110110010100000011110010101010110100010100010111100111010101121212222121221211112112121121212221122221211212211212212212211211112121111111111111111111111", "positions_angstrom": [[5.346, 7.885, 5.669], [6.791, 5.822, 6.07], [8.312, 1.472, 10.605], [0.037, 2.566, 6.885], [7.942, 7.227, 11.74], [3.437, 4.273, 8.304], [9.952, 3.342, 11.596], [1.665, 0.792, 5.916], [2.505, 8.26, 10.513], [5.671, 5.603, 11.95], [1.586, 2.216, 6.679], [7.344, 5.088, 10.121], [8.909, 1.773, 13.227], [2.336, 8.826, 7.415], [8.314, 0.26, 9.487], [1.603, 3.426, 9.954], [7.77, 0.373, 6.517], [4.191, 5.452, 6.045], [5.386, 4.44, 14.134], [1.474, 7.513, 7.892], [5.727, 2.709, 12.188], [8.383, 5.905, 6.339], [7.542, 0.557, 8.113], [5.347, 9.317, 7.865], [9.937, 8.491, 6.129], [5.214, 8.133, 8.98], [2.143, 9.734, 6.054], [1.237, 4.994, 11.996], [7.404, 9.772, 12.7], [3.942, 8.539, 9.871], [0.186, 10.062, 10.667], [5.153, 6.782, 8.064], [8.458, 3.424, 8.204], [3.201, 3.199, 12.434], [2.932, 2.97, 9.119], [4.034, 0.64, 12.129], [5.375, 6.476, 6.467], [7.657, 9.465, 10.171], [8.534, 5.994, 7.964], [2.568, 7.891, 12.093], [9.028, 3.075, 6.706], [7.42, 2.677, 15.225], [9.996, 5.036, 9.761], [8.937, 9.77, 6.218], [9.802, 8.991, 11.523], [9.098, 7.178, 5.592], [3.725, 9.862, 5.613], [1.899, 6.135, 7.112], [9.902, 10.428, 9.275], [8.52, 4.809, 9.074], [8.154, 8.85, 11.625], [2.922, 4.879, 6.873], [5.168, 9.394, 6.236], [10.449, 7.977, 7.583], [9.45, 1.832, 11.728], [0.84, 8.941, 5.35], [6.151, 7.517, 10.118], [1.686, 9.648, 10.385], [0.576, 8.624, 14.432], [2.085, 4.098, 13.153], [6.382, 10.398, 5.804], [2.355, 1.893, 8.065], [8.9, 6.599, 15.176], [4.061, 2.405, 10.106], [6.192, 4.209, 12.736], [8.192, 1.866, 6.009], [4.208, 2.147, 11.715], [2.261, 3.598, 6.081], [1.735, 7.235, 9.481], [8.988, 4.465, 5.854], [0.485, 4.245, 10.748], [6.802, 6.359, 10.991], [4.255, 2.217, 22.935], [7.926, -0.044, 15.132], [2.966, 3.97, 23.305], [7.97, 6.65, 18.041], [1.59, 3.969, 21.835], [0.468, 9.219, 21.538], [8.247, 5.712, 21.344], [8.242, 9.214, 21.344], [9.955, 2.757, 16.021], [4.252, 9.217, 22.936], [7.8, 7.532, 14.508], [5.721, 5.718, 21.537], [5.406, 7.467, 23.356], [2.788, 0.561, 15.09], [2.994, 9.217, 21.352], [2.732, 2.309, 19.138], [4.931, 6.198, 15.915], [1.18, 1.705, 15.698], [4.447, 3.306, 19.301], [8.212, 7.466, 23.296], [3.284, 5.778, 18.226], [1.414, 6.777, 16.911], [1.589, 7.47, 21.837], [6.594, 0.376, 19.738], [2.961, 0.467, 23.306], [2.691, 9.344, 19.199], [6.882, 7.476, 19.548], [4.258, 5.717, 22.933], [8.188, 2.314, 18.219], [6.841, 3.968, 21.83], [1.746, 0.577, 19.707], [10.652, 7.47, 23.36], [5.408, 3.968, 23.357], [2.964, 7.47, 23.308], [1.392, 3.864, 19.543], [5.278, 2.754, 16.861], [9.5, 9.217, 22.928], [2.997, 5.721, 21.351], [0.47, 2.219, 21.539], [5.716, 9.219, 21.54], [5.267, 8.253, 13.753], [9.502, 2.218, 22.928], [3.446, 7.39, 16.789], [4.418, 0.822, 16.386], [5.404, 0.468, 23.359], [8.497, 1.37, 16.43], [8.21, 0.47, 23.293], [10.65, 0.468, 23.357], [5.987, 9.316, 18.479], [2.678, 5.348, 13.957], [8.213, 3.97, 23.306], [4.156, 0.559, 18.526], [6.833, 0.469, 21.827], [8.244, 2.226, 21.344], [1.291, 5.9, 18.657], [0.473, 5.72, 21.544], [10.655, 3.966, 23.359], [4.319, 8.171, 18.814], [1.587, 0.469, 21.835], [9.502, 5.716, 22.93], [2.997, 7.713, 14.821], [10.397, 0.297, 16.435], [6.836, 7.469, 21.827], [6.495, 5.358, 17.767], [6.222, 4.337, 15.976], [9.389, 7.339, 16.569], [6.478, 0.572, 17.264], [2.996, 2.215, 21.353], [6.565, 8.954, 15.168], [5.718, 2.219, 21.539], [6.142, 2.103, 18.798], [6.933, 3.875, 19.77], [1.339, 7.051, 13.654], [2.205, 9.144, 17.322], [9.087, 3.603, 19.58], [5.384, 0.334, 14.62], [0.432, 8.751, 16.296], [1.561, 7.608, 19.656], [10.086, 5.96, 14.263], [5.027, 5.418, 19.365], [7.741, 4.326, 12.88], [7.051, 1.027, 13.606], [4.824, 9.201, 16.531], [0.264, 0.916, 11.546], [1.129, 3.14, 14.062], [9.617, 5.522, 18.682], [4.464, 6.429, 13.984], [2.396, 2.204, 17.148], [3.648, 9.656, 13.592], [8.113, 5.236, 15.73], [9.301, 3.805, 14.221], [7.144, 8.345, 17.151]]}, "run_times": ["melt and quench of 2 cells with the learned potential PET-MAD, 64 runs (164 atoms): 2,068 to 5,318 s each on 4 vCPUs (AMD EPYC, Intel Xeon).", "r²SCAN relaxation, 128 runs (164 atoms): 130 to 958 s each on 16 vCPUs (AMD EPYC, Intel Xeon).", "HSE06 single point, 4 runs (164 atoms): 495 to 709 s each on 16 vCPUs (AMD EPYC)."]}